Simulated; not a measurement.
{"formula": "BaSr2O3", "space_group": "P-3m1", "property": "elastic stiffness", "method": {"name": "r²SCAN, from the stresses under strains of about 1% with the atoms relaxed, at 0 K", "program": "dft", "known_error": "In our tests of r²SCAN on semiconductors and insulators without moments, the bulk modulus was typically 6% from the measured one (167 crystals), and the shear modulus 4%, mostly too high (57)."}, "notes": ["The constants are the independent ones, in Voigt's notation, with x along a and y in the plane of a and b.", "The first three moduli are a polycrystal's, as Hill's means of Reuss's and Voigt's bounds, and they give the sound speeds and the Debye temperature. The hydrostatic bulk modulus is a single crystal's, in the limit of zero pressure. The minimum conductivity is Cahill's estimate of what vibrations alone would carry in the same solid fully disordered, at high temperature, and isn't the crystal's.", "An elastically stable crystal can still have unstable vibrations.", "The remaining notes are on the crystal's structure and ground state.", "The gap in r²SCAN is typically 20 to 30% too narrow, by our tests."], "structure": {"cell": {"a": 3.731, "c": 9.195}, "sites": [["Ba", "1a", 0, 0, 0], ["Sr", "2d", "1/3", "2/3", 0.3404], ["O", "1b", 0, 0, 0.5], ["O", "2d", "1/3", "2/3", 0.8189]], "relaxed_in": "r²SCAN", "starting_structure": "a calculated one from the Open Quantum Materials Database"}, "values": {"bulk_modulus_GPa": 86.4, "shear_modulus_GPa": 50.1, "young_modulus_GPa": 126, "poisson_ratio": 0.26, "elastically_stable": true, "elastic_constants_GPa": {"C11": 150, "C12": 51.8, "C13": 55.4, "C33": 153, "C44": 53.0, "C14": 4.9}, "density_g_per_cm3": 5.4, "hydrostatic_bulk_modulus_GPa": 86.4, "bulk_modulus_bounds_GPa": [86.4, 86.4], "shear_modulus_bounds_GPa": [49.9, 50.3], "universal_anisotropy_index": 0.04, "bulk_over_shear_modulus": 1.72, "young_moduli_along_x_y_z_GPa": [121, 121, 123], "linear_compressibilities_along_x_y_z_per_TPa": [3.96, 3.96, 3.66], "longitudinal_sound_speed_km_per_s": 5.33, "transverse_sound_speed_km_per_s": 3.05, "mean_sound_speed_km_per_s": 3.38, "debye_temperature_K": 381, "minimum_lattice_thermal_conductivity_W_per_m_K": 0.91}, "ground_state": {"method": "r²SCAN", "program": "dft", "energy_above_hull_meV_per_atom": 20, "magnetic_order": "none"}, "run_times": {"this_property": ["r²SCAN relaxation in a fixed cell for the elastic constants, 4 runs (6 atoms, 243 k-points): from 8 s (4 steps) to 15 s (3 steps) on 4 vCPUs, summing to 50 s."]}}